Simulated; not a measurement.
{"formula": "ZrSiO4", "space_group": "I4_1/amd", "property": "a dopant's or impurity's charge states, levels and formation energy", "of": {"defect": "Sc on Zr's site"}, "series": ["Guests on Zr's site in ZrSiO4 (I4_1/amd)", "Sc on Zr's site in different crystals"], "results": {"r²SCAN": {"method": {"name": "r²SCAN supercell at one k-point, searched from several starting structures in PBEsol, corrected for its size, and set against HSE06's band edges, with the energies of the states that are stable or nearly so from a larger supercell of 252 atoms", "program": "VASP 6.6.1 for the supercells and the alignment of the band edges, and our DFT code for the host's permittivities, gap in HSE06 and competing phases, with our own scripts for the search, the relaxations and the size correction", "known_error": "As it's run here, 23 levels of single acceptors were 0.20 eV from measured ones on average, or 48% of their mean depth, and mostly too deep. It gave no value for 1 more, which may be the harder ones. The tests of the method as it's run here weren't blind: the calculation, and our rules for which values count, were refined after results on those cases had been seen, though nothing was fitted to them. With earlier builds and no larger supercell, a blind test missed our pass mark on 15 acceptors, whose depths were 0.20 eV from measured ones on average (75% of the mean depth), and mostly too large. Localised holes have come out as much as 0.8 eV too deep, which for Zn in Ga₂O₃ was 108% of the measured depth. Formation energies were checked only for 8 interstitial 3d metals in Si, and were 0.43 eV (16%) from measured ones on average, and mostly too low.", "formation_energies": "They are VASP's, all lowered by 0.07 eV, which is our DFT code's difference from it on single points at a charge of −1, each with its own elements. That is because VASP's PAW files here are lighter."}, "values": {"host_band_gap_in_HSE06_eV": 6.45, "stable_charges": [1, 0, -1], "transition_levels": [{"charges": "+1/0", "above_valence_band_eV": null, "below_conduction_band_eV": null}, {"charges": "0/-1", "rests_on": "the carrier's orbital in the distorted cell without it, which avoids self-interaction", "above_valence_band_eV": 0.88, "below_conduction_band_eV": 5.56, "kind": "hole localised at the defect"}], "formation_energy_with_fermi_level_at_valence_band_top_eV": {"+1": 2.13, "0": 2.17, "-1": 3.06}, "formation_energy_with_fermi_level_in_mid_gap_eV": -0.17, "growth_for_these_energies": {"favours_the_defect": "most", "chemical_potentials_from_elements_at_0_K_eV": {"Sc": -8.22, "Zr": -9.29}, "in_equilibrium_with": ["O₂ gas at 1000 K and 1 bar", "solid Sc₂Si₂O₇ from the Materials Project"]}, "unpaired_electrons": {"+1": 0, "0": 1, "-1": 0}, "capture_of_a_carrier": {"charge_before": 0, "captures": "electron", "zero_phonon_line_eV": 5.56, "relaxation_energy_eV": 1.06, "mean_phonon_energy_meV": 76, "huang_rhys_factor": 14.0, "classical_barrier_to_nonradiative_capture_eV": 4.76, "emission_peak_if_radiative_eV": 4.5, "emission_width_at_300_K_eV": 0.71}, "further_charges_may_be_stable": true}, "bader_charges": {"method": "Bader's partition of r²SCAN's density in our DFT code, on VASP's structures and spins, in units of e. They are usually much smaller than formal charges.", "by_the_cell's_charge": {"+1": {"guest": 2.18, "atom_that_it_replaces": 2.77, "nearest_neighbours": [{"element": "O", "count": 8, "mean_charge": -1.36, "in_the_perfect_crystal": -1.52}]}, "−1": {"guest": 2.2, "atom_that_it_replaces": 2.77, "nearest_neighbours": [{"element": "O", "count": 8, "mean_charge": -1.53, "in_the_perfect_crystal": -1.52}]}}}, "second_code": {"method": "Our DFT code repeated the stable states in r²SCAN as single points on VASP's structures and spins, with its own PAW files and its own energies of the elements. It then searched each for a lower electronic state, with the spin free and the atoms held. The structures, the band edges, any change in a larger supercell and any hydrogen-like estimate are taken from the first calculation, so those aren't checked. For a localised carrier only the closed shell at its structure was repeated, since its energy is taken from that.", "levels_above_valence_band": {"(0/−1)": {"VASP_eV": 0.88, "dft_eV": 0.89, "difference_as_percent_of_the_gap": 0.1}}, "formation_energy_from_the_elements_in_mid_gap": {"VASP_eV": 0.96, "dft_eV": 0.9, "difference_as_percent": -6.8}, "search_by_charge": {"+1": "It found no state more than 0.05 eV lower.", "−1": "It found no state more than 0.05 eV lower."}}}, "HSE06": {"method": {"name": "HSE06 supercell at one k-point, with the atoms relaxed from where r²SCAN left them after a search in PBEsol, and corrected for its size, with r²SCAN's changes of energy in a larger supercell of 252 atoms", "program": "Our DFT code, after the semilocal runs in VASP 6.6.1, with our own scripts for the search, the relaxations and the size correction", "known_error": "As it's run here, 22 levels of single acceptors were 0.12 eV from measured ones on average, or 29% of their mean depth. It gave no value for 2 more, which may be the harder ones. The tests of the method as it's run here weren't blind: the calculation, and our rules for which values count, were refined after results on those cases had been seen, though nothing was fitted to them. It usually binds a localised hole less deeply than the study in r²SCAN does."}, "values": {"host_band_gap_eV": 6.46, "stable_charges": [1, -1], "transition_levels": [{"charges": "+1/-1", "above_valence_band_eV": 0.59, "below_conduction_band_eV": 5.86}], "further_charges_may_be_stable": true}}, "DD-RSH-CAM": {"method": {"name": "DD-RSH-CAM supercell at one k-point, with the atoms relaxed from where r²SCAN left them after a search in PBEsol, and corrected for its size, with r²SCAN's changes of energy in a larger supercell of 252 atoms", "program": "Our DFT code, after the semilocal runs in VASP 6.6.1, with our own scripts for the search, the relaxations and the size correction", "known_error": "As it's run here, 20 levels of single acceptors were 0.53 eV from measured ones on average, or 122% of their mean depth, and mostly too deep. We count that as a miss. It gave no value for 4 more, which may be the harder ones. The tests of the method as it's run here weren't blind: the calculation, and our rules for which values count, were refined after results on those cases had been seen, though nothing was fitted to them. Localised holes have come out over 1 eV too deep, which for Li in MgO is over 150% of the measured depth."}, "values": {"host_band_gap_eV": 8.0, "stable_charges": [1, -1], "further_charges_may_be_stable": true, "transition_levels": [{"charges": "+1/-1", "above_valence_band_eV": 1.61, "below_conduction_band_eV": 6.39}]}}}, "formation_energy_from_the_elements_in_mid_gap": {"about": "The guest comes from its element at 0 K, and any atom that it replaces returns to its own, so no compound limits their chemical potentials. The Fermi level is in the middle of HSE06's gap, and each method has its own lowest charge there. The elements have r²SCAN's structures and magnetic orders in each method, but for weak moments and moves worth under 0.05 eV, and any change that r²SCAN found in a larger supercell is added in each. Unless it's noted otherwise, the r²SCAN and rev-vdW-DF2 values are VASP's, shifted by our DFT code's difference from it on single points in r²SCAN. The HSE06 value comes from the same code and supercells as its levels, with no dispersion forces. The rev-vdW-DF2 value comes from single points in VASP on r²SCAN's structures and spins, at each charge within 0.5 eV of the lowest in r²SCAN. HSE06's and rev-vdW-DF2's formation energies haven't been checked against measurements. HSE06's value rests on elemental Sc and Zr, and a hybrid is poorly suited to a metal with partly filled d bands.", "r²SCAN": {"program": "VASP, shifted towards our DFT code", "charge": -1, "energy_eV": 0.9}, "HSE06": {"program": "our DFT code", "charge": -1, "energy_eV": 0.81, "by_charge_with_fermi_level_at_valence_band_top_eV": {"+1": 2.85, "−1": 4.04}}, "rev-vdW-DF2": {"program": "VASP, shifted towards our DFT code", "charge": -1, "energy_eV": 0.74}, "agreement": {"on_the_sign": "they agree", "spread_eV": 0.16, "spread_as_percent_of_the_mean_size": 20}}, "explaining_quantities": {"about": "These are for the first supercell, and the charges that came out stable, except those whose energy is only an estimate. Each functional relaxes from the last one's structure, and stops once it's predicted to gain under 8 meV more (16 in r²SCAN, after its first step), so distances may be a few hundredths of an Å off its own minimum, or still the last one's. One k-point can split bonds that should be equal, by as much as 6% for a soft centre in a narrow gap, and so a splitting of that size doesn't show a real distortion. A guest's move off its site may be false too. Orbitals are Kohn–Sham ones at the supercell's one k-point, which misses the band edges, and count from that functional's own valence-band top with no correction for the cell's charge, so they aren't transition levels. The nearest atoms needn't all be bonded.", "host_band_edges_on_r²SCAN's_structure_with_the_mean_potentials_aligned": {"r²SCAN": {"valence_band_top_eV": 0.0, "conduction_band_bottom_eV": 5.23}, "HSE06": {"valence_band_top_eV": -0.82, "conduction_band_bottom_eV": 5.63}}, "host_static_permittivity_in_r²SCAN_principal_values": [11.9, 12.6, 12.6], "r²SCAN": {"moments_and_shares": "within VASP's atomic spheres", "nearest_atoms_of_the_replaced_atom_Å": {"O": [2.13, 2.13, 2.13, 2.13, 2.28, 2.28, 2.28, 2.28]}, "by_charge": {"+1": {"no_atom_moved_in_this_functional": true, "nearest_atoms_Å": {"O": [2.07, 2.13, 2.19, 2.2, 2.28, 2.38, 2.47]}, "guest_off_its_site_Å": 0.24, "largest_move_of_a_host_atom_Å": 0.85, "the_cell's_moment_μB": 0, "highest_filled_orbital": {"eV": -0.01, "percent_on_the_guest": 0}, "lowest_empty_orbital": {"eV": 2.7, "percent_on_the_guest": 0}}, "0": {"nearest_atoms_Å": {"O": [2.05, 2.14, 2.13, 2.24, 2.27, 2.32, 2.32, 2.38]}, "guest_off_its_site_Å": 0.13, "largest_move_of_a_host_atom_Å": 0.12, "percent_of_the_trapped_carrier_on_the_guest": 0}, "-1": {"no_atom_moved_in_this_functional": true, "nearest_atoms_Å": {"O": [2.14, 2.14, 2.14, 2.14, 2.32, 2.32, 2.33, 2.33]}, "guest_off_its_site_Å": 0.0, "largest_move_of_a_host_atom_Å": 0.05, "the_cell's_moment_μB": 0, "highest_filled_orbital": {"eV": 0.05, "percent_on_the_guest": 0}, "lowest_empty_orbital": {"eV": 5.26, "percent_on_the_guest": 0}}}}, "HSE06": {"moments_and_shares": "Hirshfeld's and Voronoi's, in our DFT code", "nearest_atoms_of_the_replaced_atom_Å": {"O": [2.14, 2.14, 2.14, 2.14, 2.27, 2.27, 2.27, 2.27]}, "by_charge": {"+1": {"nearest_atoms_Å": {"O": [2.07, 2.11, 2.2, 2.21, 2.26, 2.42, 2.48]}, "guest_off_its_site_Å": 0.25, "largest_move_of_a_host_atom_Å": 0.9, "the_cell's_moment_μB": 0, "highest_filled_orbital": {"eV": -0.01, "percent_on_the_guest": 0}, "lowest_empty_orbital": {"eV": 5.21, "percent_on_the_guest": 1}}, "-1": {"nearest_atoms_Å": {"O": [2.15, 2.15, 2.15, 2.15, 2.32, 2.32, 2.32, 2.32]}, "guest_off_its_site_Å": 0.0, "largest_move_of_a_host_atom_Å": 0.05, "the_cell's_moment_μB": 0, "highest_filled_orbital": {"eV": 0.04, "percent_on_the_guest": 0}, "lowest_empty_orbital": {"eV": 6.47, "percent_on_the_guest": 0}}}}, "DD-RSH-CAM": {"moments_and_shares": "Hirshfeld's and Voronoi's, in our DFT code", "nearest_atoms_of_the_replaced_atom_Å": {"O": [2.14, 2.14, 2.14, 2.14, 2.27, 2.27, 2.27, 2.27]}, "by_charge": {"+1": {"nearest_atoms_Å": {"O": [2.07, 2.1, 2.19, 2.23, 2.26, 2.44, 2.48]}, "guest_off_its_site_Å": 0.26, "largest_move_of_a_host_atom_Å": 0.94, "the_cell's_moment_μB": 0, "highest_filled_orbital": {"eV": 0.0, "percent_on_the_guest": 0}, "lowest_empty_orbital": {"eV": 7.21, "percent_on_the_guest": 1}}, "-1": {"nearest_atoms_Å": {"O": [2.16, 2.16, 2.16, 2.17, 2.32, 2.32, 2.32, 2.32]}, "guest_off_its_site_Å": 0.0, "largest_move_of_a_host_atom_Å": 0.06, "the_cell's_moment_μB": 0, "highest_filled_orbital": {"eV": 0.03, "percent_on_the_guest": 0}, "lowest_empty_orbital": {"eV": 7.99, "percent_on_the_guest": 0}}}}}, "structure": {"host": {"relaxed_in": "r²SCAN", "relaxed_by": "our DFT code", "origin_choice": 2, "cell": {"a": 6.623, "c": 5.988}, "sites": [["Zr", "4a", 0, 0.75, 0.125], ["Si", "4b", 0, 0.25, 0.375], ["O", "16h", 0, 0.066, 0.1958]], "starting_structure": "a measured one from the Crystallography Open Database"}, "defect_in_r²SCAN": {"supercell_vectors_Å": [[6.623, -6.623, 5.988], [6.623, 6.623, 5.988], [-6.623, -6.623, 5.988]], "the_16_nearest_atoms_from_the_guest_by_charge_Å": {"+1": [["O", -1.95, 0.14, -0.53], ["O", 0.2, -2.03, 0.31], ["O", -1.04, 0.06, 1.86], ["O", 0.14, 2.17, 0.24], ["O", 1.83, 0.52, -1.11], ["O", 1.45, 0.07, 1.76], ["O", 0.09, -1.21, -2.05], ["O", 0.8, 1.15, -2.03], ["Si", 0.23, 0.07, 2.86], ["Si", 0.28, -0.1, -3.16], ["Zr", -3.12, 0.11, 1.4], ["Si", 0.2, -3.24, 1.39], ["Si", -3.16, 0.09, -1.61], ["Si", 0.17, 3.35, 1.36], ["Zr", 0.18, -3.25, -1.59], ["Zr", 0.21, 3.45, -1.59]], "0": [["O", 0.0, -2.01, 0.42], ["O", 2.09, 0.14, -0.4], ["O", -2.09, 0.14, -0.4], ["O", 0.0, -1.11, -1.94], ["O", 0.0, 2.21, 0.52], ["O", 1.24, 0.13, 1.96], ["O", -1.24, 0.12, 1.96], ["O", 0.0, 1.39, -1.93], ["Si", 0.0, 0.15, -2.97], ["Si", 0.0, 0.13, 3.0], ["Zr", 0.0, -3.17, -1.49], ["Si", 0.0, -3.2, 1.51], ["Zr", 3.29, 0.12, 1.49], ["Zr", -3.29, 0.12, 1.49], ["Si", 3.3, 0.13, -1.48], ["Si", -3.3, 0.13, -1.48]], "-1": [["O", 0.0, 2.1, 0.41], ["O", 2.1, 0.0, -0.41], ["O", 0.0, -2.1, 0.41], ["O", -2.1, 0.0, -0.41], ["O", 0.0, 1.24, -1.96], ["O", 1.24, 0.0, 1.96], ["O", -1.24, 0.0, 1.96], ["O", 0.0, -1.25, -1.96], ["Si", 0.0, 0.0, 2.99], ["Si", 0.0, 0.0, -2.99], ["Zr", 0.0, 3.28, -1.48], ["Zr", 3.28, 0.0, 1.48], ["Zr", 0.0, -3.28, -1.48], ["Zr", -3.28, 0.0, 1.49], ["Si", 0.0, 3.3, 1.49], ["Si", 0.0, -3.3, 1.49]]}}}, "notes": {"on all the methods": ["Charges from +1 to −1 were calculated, in a supercell of 96 atoms whose images lie 11.1 Å apart. There, at one mean-value k-point, away from Γ, VASP relaxed 28 defect structures with PBEsol, and then, with r²SCAN, the best at each charge that the defect held. A relaxation stops, often at its first step in the second functional, once it is predicted to gain under 4 meV more in the first or 8 meV in the second (16 after its first step), and that gain is counted. One that runs out of steps may have up to 50 meV left. The size correction (after Kumagai and Oba) uses a static permittivity of 11.9 to 12.6 by axis. Of the structures in PBEsol, 16 began from random distortions, at charges of +1 and −1, and twelve of these came to no usable end. Where PBEsol left other forms near the best there, the lowest few were relaxed in r²SCAN too. That stage found no clearly lower state that is counted.", "This Sc has no valence electron left to give once the defect's charge is −1, so at +1 the further holes are on the host's atoms.", "Only the nearest neighbours are listed, so longer bonds may be left out.", "Every value leaves out spin–orbit coupling, which in r²SCAN hardly changes the host's gap.", "The host was relaxed with its symmetry kept. On a coarser k-mesh that both codes took, VASP's gap with the supercell's PAW files differs from our DFT code's in HSE06 by +0.007 eV (+0.1%), and in DD-RSH-CAM by +0.024 eV (+0.3%).", "DD-RSH-CAM's share of exact exchange comes from the electronic permittivity in r²SCAN, and wasn't made self-consistent. Fitted to the screening in the random-phase approximation on r²SCAN's bands, its inverse range is 1.47 Å⁻¹.", "The search can still miss a lower structure. In 91 settled defects of a random sample, twelve further random starting structures at each charge that they held lowered the least energy at some Fermi level by over 0.1 eV in 11, in r²SCAN's first supercell. The median of those falls was 0.4 eV (17% of the gap), and the largest 1.9 eV. Counting unstable charges too, 27 of 424 states fell by over 0.1 eV. This record's values include no such further random structures.", "To scale any error here, 0.1 eV is 1.6% of this crystal's gap in HSE06. The tests and other runs of ours that the methods' notes cite mostly used earlier builds of the programs."], "on r²SCAN": ["Aligned by the mean electrostatic potential, HSE06's valence-band top lies 0.82 eV below r²SCAN's, and its conduction-band bottom 0.40 eV above r²SCAN's, whose gap is 5.23 eV with the supercell's settings. Unless it is said below, a deep level stays put while those edges move, so its depth changes by that edge's shift.", "With r²SCAN, VASP also relaxed the states that are stable or nearly so in a larger supercell, of 252 atoms whose images lie 14.5 Å apart, and corrected them likewise. That changed their energies by 0.00 eV at +1, 0.00 eV at 0 with the hole trapped and +0.01 eV at −1. The results include those changes, while the structures and the relaxation that follows a capture are the first cell's. Any other charge takes the change of the nearest one that was repeated without a trapped carrier. Counting from the valence-band top, the first cell alone gave (+1/0) unsettled at 0.04 eV; (0/−1) at 0.88 eV.", "The level (+1/0) isn't settled, since if the localised hole comes out too deep, it comes out too near the valence band. The crossing (+1/−1) doesn't depend on that, and lies 0.46 eV above the valence-band top. At the level (0/−1) the hole is localised on a single O (one with 1 Sc, 1 Si and 1 Zr neighbours). Its energy is taken from the orbital that it empties, in the distorted cell with that orbital filled, since r²SCAN would spread it out, and moves with the valence-band top from r²SCAN to HSE06.", "At a charge of −1, it has 8 O at 2.14 to 2.33 Å, where Zr had 8 O at 2.14 to 2.27 Å. At a charge of 0 the defect has the localised hole. 74% of its orbital is on one O. The O's bond to Si, of 1.61 Å, lengthens by 0.07 Å, its bond to Sc, of 2.14 Å, lengthens by 0.13 Å, and its bond to Zr, of 2.23 Å, lengthens by 0.18 Å.", "At a charge of 0 the defect can capture an electron from the conduction-band bottom, which frees 5.56 eV. The atoms then move, by 1.7 amu^½ Å in mass-weighted distance, and give 1.06 eV to phonons, so the emission peaks at 4.50 eV. Of that relaxation, 0.32 eV is the correction for the cell's size, mostly for the ions' polarisation beyond it. The motion and its forces are only those within the cell. By the forces that set off that motion, the phonons' mean energy is 76 meV, and so the Huang–Rhys factor is 14. That makes the band 0.67 eV wide at half its height in the cold, and 0.71 eV at 300 K. The two states' parabolas cross 4.8 eV up, which is the classical barrier to capture without light. Any error in HSE06's gap passes into these energies. Stiff modes rule the phonons' mean energy, so the Huang–Rhys factor is a lower bound. The electron is taken from its band's edge, though by this method it first traps itself in this crystal, by 0.57 eV, which would lower the zero-phonon line by as much. In our tests of an earlier version of this method in GaN, emission peaks were 0.15 to 0.9 eV too low, or 4 to 26% of its gap.", "Where Sc has a partly filled d or f shell, its levels are less sure, since r²SCAN misplaces such a shell.", "By this method a hole also traps itself in the perfect crystal, by 0.32 eV, so no more than the rest of its depth binds it to the defect.", "These numbers aren't settled, and are only for information. Counted from the valence-band top, the runs put the level (+1/0) at 0.04 eV.", "O₂ is taken as no richer than at 1000 K and 1 bar, and all else is at 0 K. With the Fermi level less than 3.39 eV below the conduction-band bottom its energy is below zero, so it would form until it had pushed the Fermi level back.", "The charge 0 may not be stable, since its hole moves with a band edge that may lie far beyond HSE06's. HSE06 often makes so wide a gap too narrow, by a few tenths of an eV or, in the widest, by over 2 eV, so levels may lie further from one edge or both than is given, and one just inside the true gap may be missed. The edges' error also passes into the formation energies of charged states, and of those with a shallow or localised carrier.", "The search didn't go past a charge of +1, at which two O are bonded to each other. Such a state can often take a further hole, so a higher charge may be stable.", "The chemical potentials rest on energies at 0 K in r²SCAN, by our DFT code, of the elements, the host and any competing phases, each relaxed within its symmetry and searched for lower magnetic states in small cells. Those phases were picked from lists of known and predicted crystals by earlier calculations and learned potentials' estimates, so one may have been missed. Unmeasured cells that seem to be only the host with a little of the guest weren't counted.", "The formation energy depends only on the difference between the two chemical potentials, and other pairs may give the same."], "on HSE06": ["Our DFT code then relaxed the perfect cell and three of the defect's structures in HSE06, on the same lattice. The perfect cell's atoms moved by up to 0.01 Å, which gained 0.01 eV, and the defect's structures were given the same moves beforehand. The valence-band top and the gap of 6.46 eV are HSE06's by our DFT code for the crystal's own cell, whose atoms were relaxed likewise, but on a k-mesh and with its symmetry kept. That widened the gap by 0.01 eV.", "At each structure's end our DFT code searched for a lower electronic state, with the net spin free. The atoms were held in that search, so it can miss a state that is lower only once they have moved. For the states that count it found none more than 0.03 eV lower.", "With r²SCAN, VASP also relaxed the states that are stable or nearly so in a larger supercell, of 252 atoms whose images lie 14.5 Å apart, and corrected them likewise. That changed their energies by 0.00 eV at +1, 0.00 eV at 0 and +0.01 eV at −1. HSE06 wasn't run in that cell, and its energies at those charges are given the same changes. Any other charge takes the change of the nearest one that was repeated without a trapped carrier. Where its own hole is spread and not trapped, that state takes the change of the one without it.", "As the Fermi level rises through the gap, the defect's charge goes from +1 to −1. (+1/−1) lies 0.59 eV above the valence-band top and 5.86 eV below the conduction-band bottom. It takes more than one electron at once (negative U), and there the charge 0 lies 0.21 eV higher.", "Counting from the valence-band top, the study from r²SCAN's energies, in HSE06's gap of 6.45 eV on r²SCAN's structure, has (+1/0) unsettled at 0.04 eV; (0/−1) at 0.88 eV. That study's energy at a charge of 0 isn't plain r²SCAN's, whose self-interaction tends to spread a carrier. The trapped hole's energy is taken from its orbital, as calculated in the same structure without that carrier.", "At a charge of −1, it has 8 O at 2.15 to 2.32 Å, where Zr had 8 O at 2.14 to 2.27 Å.", "The defect's own relaxation in HSE06 gained 0.07 eV at +1, 0.01 eV at 0 and 0.00 eV at −1. With self-interaction taken out, the study in r²SCAN traps a hole 0.88 eV from the valence-band top, at a charge of 0. Methods can differ by half an eV or more on such a carrier, even on one structure.", "The following capture's numbers are only for information, and aren't settled, since one of its two states isn't counted as stable. At a charge of 0 the defect can capture an electron from the conduction-band bottom, which frees 6.07 eV. The atoms then move, by 1.8 amu^½ Å in mass-weighted distance, and give 1.22 eV to phonons, so the emission peaks at 4.85 eV. Of that relaxation, 0.34 eV is the correction for the cell's size, mostly for the ions' polarisation beyond it. The motion and its forces are only those within the cell. By the forces that set off that motion, the phonons' mean energy is 76 meV, and so the Huang–Rhys factor is 16. That makes the band 0.72 eV wide at half its height in the cold, and 0.76 eV at 300 K. The two states' parabolas cross 4.8 eV up, which is the classical barrier to capture without light. Any error in HSE06's gap passes into these energies. This capture is at the level (0/−1), 0.39 eV above the valence-band top and 6.07 eV below the conduction-band bottom. That isn't among the levels above, since the state at a charge of 0 misses being stable by 0.21 eV where it comes nearest. In that state, with one unpaired electron and 71% of the atoms' spin on one O, it has 8 O at 2.05 to 2.38 Å, where Zr had 8 O at 2.14 to 2.27 Å.", "Where Sc has a partly filled d or f shell, its levels are less sure, since its starting structures and spins come from semilocal functionals, and a hybrid too can misplace such a shell.", "HSE06 often makes so wide a gap too narrow, by a few tenths of an eV or, in the widest, by over 2 eV, so levels may lie further from one edge or both than is given, and one just inside the true gap may be missed.", "The search didn't go past a charge of +1, at which two O are bonded to each other. Such a state can often take a further hole, so a higher charge may be stable."], "on DD-RSH-CAM": ["Our DFT code then relaxed the perfect cell and three of the defect's structures in DD-RSH-CAM, on the same lattice. The perfect cell's atoms moved by up to 0.01 Å, which gained 0.12 eV, and the defect's structures were given the same moves beforehand. The valence-band top and the gap of 8.00 eV are DD-RSH-CAM's by our DFT code for the crystal's own cell, whose atoms were relaxed likewise, but on a k-mesh and with its symmetry kept. That narrowed the gap by 0.01 eV. DD-RSH-CAM's share of exact exchange falls from 100% at short range to 26% at long range, which is the inverse of the crystal's electronic permittivity, and is half way between at 0.3 Å. Where a band edge is made of d levels whose shell isn't full, DD-RSH-CAM's gap can be far too wide: by 1 to 3 eV in the monoxides from MnO to NiO (Liu et al., 2020, J. Phys.: Condens. Matter 32, 015502). In our tests it is 0.7 eV too wide in TiO₂, whose shell is empty, and in LiCoO₂, whose cobalt has no moment, it is 6.5 eV where HSE06 gives 4.2.", "At each structure's end our DFT code searched for a lower electronic state, with the net spin free. The atoms were held in that search, so it can miss a state that is lower only once they have moved. For the states that count it found none more than 0.03 eV lower.", "With r²SCAN, VASP also relaxed the states that are stable or nearly so in a larger supercell, of 252 atoms whose images lie 14.5 Å apart, and corrected them likewise. That changed their energies by 0.00 eV at +1, 0.00 eV at 0 and +0.01 eV at −1. DD-RSH-CAM wasn't run in that cell, and its energies at those charges are given the same changes. Any other charge takes the change of the nearest one that was repeated without a trapped carrier. Where its own hole is spread and not trapped, that state takes the change of the one without it.", "As the Fermi level rises through the gap, the defect's charge goes from +1 to −1. (+1/−1) lies 1.61 eV above the valence-band top and 6.39 eV below the conduction-band bottom. It takes more than one electron at once, but there the charge 0 lies 0.05 eV higher, so near that a negative U isn't shown.", "Counting from the valence-band top, the study from r²SCAN's energies, in HSE06's gap of 6.4 eV, has (+1/0) unsettled at 0.04 eV; (0/−1) at 0.88 eV. That puts (0/−1) 5.56 eV below HSE06's conduction-band bottom. That study's energy at a charge of 0 isn't plain r²SCAN's, whose self-interaction tends to spread a carrier. The trapped hole's energy is taken from its orbital, as calculated in the same structure without that carrier.", "At a charge of −1, it has 8 O at 2.16 to 2.32 Å, where Zr had 8 O at 2.15 to 2.26 Å.", "The defect's own relaxation in DD-RSH-CAM gained 0.18 eV at +1, 0.06 eV at 0 and 0.01 eV at −1. With self-interaction taken out, the study in r²SCAN traps a hole 0.88 eV from the valence-band top, at a charge of 0. Methods can differ by half an eV or more on such a carrier, even on one structure.", "The following capture's numbers are only for information, and aren't settled, since one of its two states isn't counted as stable. At a charge of 0 the defect can capture an electron from the conduction-band bottom, which frees 6.44 eV. The atoms then move, by 2.1 amu^½ Å in mass-weighted distance, and give 1.55 eV to phonons, so the emission peaks at 4.89 eV. Of that relaxation, 0.36 eV is the correction for the cell's size, mostly for the ions' polarisation beyond it. The motion and its forces are only those within the cell. By the forces that set off that motion, the phonons' mean energy is 78 meV, and so the Huang–Rhys factor is 20. That makes the band 0.82 eV wide at half its height in the cold, and 0.86 eV at 300 K. The two states' parabolas cross 3.9 eV up, which is the classical barrier to capture without light. Any error in DD-RSH-CAM's gap passes into these energies. This capture is at the level (0/−1), 1.56 eV above the valence-band top and 6.44 eV below the conduction-band bottom. That isn't among the levels above, since the state at a charge of 0 misses being stable by 0.05 eV where it comes nearest. In that state, with one unpaired electron and 85% of the atoms' spin on one O, it has 8 O at 2.04 to 2.39 Å, where Zr had 8 O at 2.15 to 2.26 Å.", "Where Sc has a partly filled d or f shell, its levels are less sure, since its starting structures and spins come from semilocal functionals, and a hybrid too can misplace such a shell."]}, "run_times": ["HSE06 single point, with a search for lower states, in our DFT code, 2 runs (96 atoms): 385 to 492 s each on 8 vCPUs (AMD EPYC, Intel Xeon).", "HSE06 relaxation, with a search for lower states, in our DFT code, 4 runs (96 atoms): 219 to 1,410 s each on 8 vCPUs (AMD EPYC).", "HSE06 band edges of the host in our DFT code (12 atoms): 14 s on 16 vCPUs (AMD EPYC).", "HSE06 relaxation of the host's own cell in our DFT code (12 atoms): 37 s on 8 vCPUs (Intel Xeon).", "HSE06 band edges of the host in our DFT code (12 atoms): 145 s on 8 vCPUs (Intel Xeon).", "DD-RSH-CAM single point, with a search for lower states, in our DFT code, 2 runs (96 atoms): 620 to 680 s each on 8 vCPUs (AMD EPYC, Intel Xeon).", "DD-RSH-CAM relaxation, with a search for lower states, in our DFT code, 4 runs (96 atoms): 500 to 2,645 s each on 8 vCPUs (AMD EPYC).", "DD-RSH-CAM band edges of the host in our DFT code (12 atoms): 18 s on 16 vCPUs (AMD EPYC).", "DD-RSH-CAM relaxation of the host's own cell in our DFT code (12 atoms): 68 s on 8 vCPUs (AMD EPYC).", "DD-RSH-CAM band edges of the host in our DFT code (12 atoms): 216 s on 8 vCPUs (Intel Xeon).", "HSE06 single point of a reference in our DFT code, 2 runs (2 atoms): 34 to 41 s each on 8 vCPUs (AMD EPYC).", "r²SCAN single point, with a search for lower states, in our DFT code, 4 runs (96 atoms): 43 to 362 s each on 8 vCPUs (AMD EPYC, Intel Xeon).", "r²SCAN single point of a reference in our DFT code, 2 runs (2 atoms): 8 to 11 s each on 8 vCPUs (AMD EPYC)."]}